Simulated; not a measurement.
{"formula": "Hf3Zr3FeGa2", "space_group": "P-62m", "property": "electric field gradients and quadrupole couplings", "method": {"name": "r²SCAN", "program": "dft", "known_error": "In our tests on 74 crystals, none a known magnet or with a U, 83 quadrupole couplings lay typically 10% from the measured ones, but small ones can be far off, and in four salts with nearly degenerate d orbitals Fe's Mössbauer splittings were mostly 1.6 to 3 times too large."}, "notes": ["The gradients are for atoms at rest. Vzz is the tensor's principal value of largest size. A coupling is the size of eQVzz/h, for the isotope's tabulated quadrupole moment Q (Stone, IAEA, INDC(NDS)-0833, 2021).", "Spin–orbit coupling is left out, which can move the gradients at and beside Hf. In our tests it moved some heavy elements' by next to nothing, and Bi's in Bi₂Se₃ by over half.", "The remaining notes are on the crystal's structure and ground state.", "r²SCAN puts the magnetic metals Cr, Fe and Co too low in energy beside many of their compounds, so one that has been made can seem unstable, most of all where that element is among its competing phases.", "r²SCAN can give a metal moments that are too large, or that the real one lacks, and can choose the wrong order."], "caution": "Some of these results are doubtful; see the notes after them.", "structure": {"cell": {"a": 7.81, "c": 3.319}, "sites": [["Hf", "3f", 0.3987, 0, 0], ["Zr", "3g", 0.7474, 0, 0.5], ["Fe", "1a", 0, 0, 0], ["Ga", "2d", "1/3", "2/3", 0.5]], "relaxed_in": "r²SCAN", "starting_structure": "a calculated one from the Open Quantum Materials Database"}, "values": {"sites": {"Hf": {"Vzz_1e21_V_per_m2": -19.5, "asymmetry": 0.44, "isotope": "177Hf", "quadrupole_coupling_size_MHz": 1592, "highest_NQR_line_MHz": 334}, "Zr": {"Vzz_1e21_V_per_m2": 2.08, "asymmetry": 0.36, "isotope": "91Zr", "quadrupole_coupling_size_MHz": 8.84, "highest_NQR_line_MHz": 2.59}, "Fe": {"Vzz_1e21_V_per_m2": 8.16, "asymmetry": 0.01}, "Ga": {"Vzz_1e21_V_per_m2": 9.77, "asymmetry": 0.0, "Vzz_axis": "along c", "isotope": "69Ga", "quadrupole_coupling_size_MHz": 40.4, "highest_NQR_line_MHz": 20.2}}}, "ground_state": {"method": "r²SCAN", "program": "dft", "energy_above_hull_meV_per_atom": 79, "magnetic_order": "antiferromagnetic"}, "notes_on_the_results": {"notes": ["By Löwdin's projections, Ga's p orbital along the axis of Vzz holds 0.73 electrons, and the two across it 0.96 each on average. These counts move charge from anions to cations, so they compare only between sites with like neighbours, and to about 0.03 electron. In our tests such counts followed large changes of a gradient, but not always those of about 10%.", "At Hf, Zr and Fe, a coarser mesh of k-points may change the gradient by up to a quarter, or by 0.04 × 10²¹ V/m² where it is small.", "The gradients are those of the magnetic state, whose order, uneven filling of the orbitals or slight distortion can give a site a gradient or an asymmetry that the structure's symmetry forbids. Where it makes a site's atoms differ, the largest is given. Vzz runs from +1.62 to +2.08 at Zr. An NQR line leaves out the hyperfine field of that order, which would split it.", "The remaining notes are on the crystal's structure and ground state.", "In its magnetic order, a distortion shifts atoms by up to 0.01 Å, which is averaged out in the structure that is given."]}, "run_times": {"this_property": ["r²SCAN single point with electric field gradients, 2 runs (18 atoms, spin-polarised): 4.5 min (264 k-points) and 7.9 min (560 k-points) on 16 vCPUs (Intel Xeon).", "r²SCAN single point (18 atoms, 360 k-points, spin-polarised): 8.7 min on 16 vCPUs (Intel Xeon).", "Together these used 5.6 vCPU-hours."]}}